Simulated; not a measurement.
{"formula": "Bi2Fe4O9", "space_group": "Pbam", "property": "relaxed structure and ground state", "method": {"name": "r²SCAN+D4", "program": "dft", "in_general": "The crystal is relaxed with density functional theory in a plane-wave PAW code, using r²SCAN+D4, with spin. That is r²SCAN, a meta-GGA functional, with the D4 correction for dispersion forces. DFT starts from a learned potential's guess (PET-MAD or PET-OMat) where that lies near the starting structure, and from the starting structure too where the guess goes far. A few collinear magnetic orders are tried wherever a moment survives, and the relaxation keeps the starting symmetry unless such an order lowers it. All this is at 0 K, for perfectly ordered crystals, without zero-point energy, spin–orbit coupling or a Hubbard U. D4 adds an attraction between pairs of atoms, whose strength goes by their elements, their numbers of neighbours and their estimated charges, and a term for triples. For many elements the pairs' strength can change abruptly with the number of neighbours, which put steps of up to 40 meV per atom in the energies of their measured crystals as we scaled the cells. Such steps turned up with Be, Na, Mg, K, Ca, Cr, Mn, Fe, Co, Ni, Rb, Sr, Tc, Ru, Pd, In, Sn, Cs, Ba, Eu, Re, Os, Tl and Pb, though seldom with some of them. Smaller ones, of up to about 7 meV per atom, also turned up with some of the other elements, most often Mo and W.", "caveats": ["Spin–orbit coupling, which is left out, may narrow or close this gap. In our tests on 266 insulators with bismuth, pooled over methods from PBE and r²SCAN to hybrids and G₀W₀, it took 0.45 eV off the gap in the median, and up to 1.7."]}, "notes": ["The dispersion term of r²SCAN+D4 can change abruptly with an atom's number of neighbours. As we scaled measured crystals' cells, this put steps of up to 39 meV per atom in the energies of some with Fe. We didn't check this crystal or its elements' references for such a step. One could make its cell and energy wrong."], "caution": "Some of these results are doubtful; see the notes after them.", "values": {"volume_Å3_per_atom": 13.4, "density_g_per_cm3": 6.49, "formation_energy_eV_per_atom": -1.595, "band_gap_eV": 1.61, "least_direct_gap_eV": 1.62, "magnetic_order": "antiferromagnetic", "net_spin_moment_μB_per_formula_unit": 0.0, "largest_atomic_spin_moment_μB": 3.81}, "structure": {"cell": {"a": 7.964, "b": 8.424, "c": 5.99}, "sites": [["Bi", "4g", 0.1773, 0.3254, 0], ["Fe", "4e", 0, 0, 0.2601], ["Fe", "4h", 0.1472, 0.6632, 0.5], ["O", "2d", 0, 0.5, 0.5], ["O", "4g", 0.1513, 0.0689, 0], ["O", "4h", 0.1355, 0.0925, 0.5], ["O", "8i", 0.1296, 0.7938, 0.242]], "relaxed_in": "r²SCAN+D4", "starting_structure": "a measured one from the Crystallography Open Database", "before_relaxation": {"space_group": "Pbam", "cell": {"a": 7.905, "b": 8.428, "c": 6.005}, "sites": [["Bi", "4g", 0.1761, 0.3285, 0], ["Fe", "4e", 0, 0, 0.257], ["Fe", "4h", 0.149, 0.666, 0.5], ["O", "2d", 0, 0.5, 0.5], ["O", "4g", 0.143, 0.085, 0], ["O", "4h", 0.137, 0.082, 0.5], ["O", "8i", 0.127, 0.802, 0.243]]}}, "measured": ["Measured at an unlisted temperature: a = 7.905 Å, b = 8.428 Å and c = 6.005 Å (Niizeki and Wachi, Zeitschrift für Kristallographie 127, 173, 1968; COD 9008148). The relaxed volume is 0.5% larger. In the measured cell, the relaxed fractional coordinates put every atom within 0.16 Å of its measured place."], "notes_on_the_results": {"notes": ["Relaxed Bi₂Fe₄O₉: space group Pbam, 30 atoms in the primitive cell, 13.40 Å³ per atom, 6.49 g/cm³", "Neighbours: Bi has 6 O (3 at 2.13 to 2.17, 1 at 2.46 and 2 at 3.01 Å) [4 more O at 3.60 to 3.62 Å]. Fe1 has 6 O (2 at 1.96, 2 at 2.02 and 2 at 2.05 Å) [FeO₆ octahedron, angles 81 to 97°]. Fe2 has 4 O (1 at 1.81, 1 at 1.83 and 2 at 1.90 Å) [FeO₄ tetrahedron, angles 105 to 113°]. O1 has 2 Fe at 1.81 Å (180° apart). O2 has 2 Fe at 2.05 Å and 2 Bi at 2.17 and 2.46 Å. O3 has 3 Fe (1 at 1.83 and 2 at 1.96 Å). O4 has 2 Fe at 1.90 and 2.02 Å and 2 Bi at 2.13 and 3.01 Å. The shortest Fe–Fe distance is 2.87 Å and Bi–Fe 3.35 Å.", "DFT ends in this structure both from the starting structure and from a learned potential's guess.", "Formation energy: −1.595 eV per atom, from rhombohedral Bi (space group R-3m), ferromagnetic bcc Fe (space group Im-3m) and O₂ molecules.", "Magnetism: antiferromagnetic, with no net moment. Spins are parallel out to 2.87 Å, and opposed in all of the Fe1–Fe1 pairs at 3.12 Å and in half of the Fe1–Fe2 pairs at 3.39 Å. The pairs that O bridges at over 140° are Fe–O–Fe at 3.61 Å (180°), all opposed. The moments within atomic spheres, whose radii are about 0.4 of each atom's shortest bond and so grow with it, are Fe1 ±3.81; Fe2 ±3.54 and ±3.49; O3 ±0.06; O4 ±0.20 and ±0.02 μB.", "This is the lowest state found from 46 collinear starts. On the structure relaxed from parallel spins, rougher runs with fewer k-points give the states these energies in meV per Fe, by the share of pairs that are opposed: this order (none of Fe1–Fe1 at 2.95 Å, all at 3.13 Å, half of Fe1–Fe2 at 3.38 Å, all of Fe2–Fe2 at 3.69 Å and half at 4.25 Å), −254; none of Fe1–Fe1 at 2.95 Å, all at 3.13 Å, all of Fe1–Fe2 at 3.38 Å, none of Fe2–Fe2 at 3.69 Å and none at 4.25 Å, −217; none of Fe1–Fe1 at 2.95 Å, none at 3.13 Å, all of Fe1–Fe2 at 3.38 Å, none of Fe2–Fe2 at 3.69 Å and none at 4.25 Å, −208; parallel, 0. With each relaxed and with the full k-points, this state lies 268 meV per Fe below parallel spins. The list leaves out further states, from −197 up.", "By our own fit to the orders' energies, the couplings compete. So a non-collinear order, which this search leaves out, may be lower.", "This order shifts atoms by up to 0.02 Å, which is averaged out in the structure above. Before that averaging, Fe1 has 6 O at 1.96 to 2.06 Å.", "Band gap (r²SCAN+D4): 1.61 eV, indirect. The least direct gap is 1.62 eV. That is in the zone of the magnetic cell, which is twice as large as the crystal's primitive cell and folds its bands. Spin–orbit coupling, which is left out, may narrow or close this gap. In our tests on 266 insulators with bismuth, pooled over methods from PBE and r²SCAN to hybrids and G₀W₀, it took 0.45 eV off the gap in the median, and up to 1.7."], "on_the_method": {"caveats": ["By our own fit to the orders' energies, the couplings compete. So a non-collinear order, which this search leaves out, may be lower."]}}, "run_times": {"this_calculation": ["The learned potential PET-OMat, first guess at the structure, which DFT may not use (30 atoms): 10 s on 4 vCPUs (AMD EPYC).", "r²SCAN+D4 single point, 4 runs (30 atoms): from 20 s (36 k-points, light settings) to 31 s (32 k-points, spin-polarised, light settings) on 4 vCPUs (AMD EPYC), summing to 1.8 min.", "r²SCAN+D4 single point, 50 runs (spin-polarised): from 9 s (30 atoms, 36 k-points, light settings) to 53 s (60 atoms, 75 k-points) on 16 vCPUs, summing to 15 min.", "r²SCAN+D4 relaxation, 4 runs (spin-polarised): from 17 s (30 atoms, 24 k-points, 6 steps) to 86 s (60 atoms, 16 k-points, 13 steps) on 16 vCPUs (AMD EPYC), summing to 2.5 min.", "r²SCAN+D4 single point with band energies, 2 runs (60 atoms, 75 k-points, spin-polarised): 1.7 min (bands at 18 k-points) and 2.4 min (bands at 40 k-points) on 16 vCPUs (AMD EPYC).", "Together these used 5.9 vCPU-hours."]}}